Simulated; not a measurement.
{"formula": "ZnSiAs2", "space_group": "I-42d", "property": "point defect", "of": {"defect": "As on Si's site"}, "method": {"name": "r²SCAN supercell at one k-point, searched from several starting structures in PBEsol, corrected for its size, and set against HSE06's band edges", "program": "VASP 6.6.1, with our DFT code for the band edges and the permittivity, and pydefect 0.10.1 for the correction", "known_error": "This sort of defect wasn't checked systematically, but donors' levels deeper than 0.1 eV were 0.4 eV from measured ones on average, and anion vacancies' 0.6 eV; formation energies were 0.5 eV off for Schottky and Frenkel pairs, nearly all in halides, and a like calculation of neutral oxygen vacancies was 0.8 eV off."}, "notes": ["Charges from +1 to −1 were calculated, in a supercell of 48 atoms whose images lie 10.4 Å apart. There, at one mean-value k-point, away from Γ, VASP relaxed seven defect structures with PBEsol, and then, with r²SCAN, the best at each charge that the defect held. A relaxation stops, often at its first step in the second functional, once it is predicted to gain under 4 meV more in the first or 8 meV in the second, and that gain is counted. One that runs out of steps may have up to 50 meV left. The size correction (after Kumagai and Oba) uses a static permittivity of 12.6.", "Only the nearest neighbours are listed, so longer bonds may be left out.", "The remaining notes are on the crystal's structure and ground state.", "The gap in r²SCAN is typically 20 to 30% too narrow, by our tests."], "caution": "Some of these results are doubtful; see the notes after them.", "values": {"host_band_gap_eV": 1.77, "stable_charges": [1, 0, -1], "transition_levels": [{"charges": "+1/0", "above_valence_band_eV": 1.0, "below_conduction_band_eV": 0.77}, {"charges": "0/-1", "above_valence_band_eV": 1.42, "below_conduction_band_eV": 0.34}], "formation_energy_with_fermi_level_at_valence_band_top_eV": {"+1": 0.08, "0": 1.08, "-1": 2.51}, "formation_energy_with_fermi_level_in_mid_gap_eV": 0.96, "growth_for_these_energies": {"favours_the_defect": "most", "chemical_potentials_from_elements_at_0_K_eV": {"As": 0.0, "Si": -0.45}, "in_equilibrium_with": ["elemental As", "solid ZnAs₂ from the Materials Project"]}, "opposite_growth": {"chemical_potentials_from_elements_at_0_K_eV": {"As": -0.56, "Si": 0.0}, "in_equilibrium_with": ["elemental Si", "elemental Zn"], "adds_to_formation_energy_eV": 1.0}, "unpaired_electrons": {"+1": 0, "0": 1, "-1": 0}, "capture_of_a_carrier": {"charge_before": 0, "captures": "hole", "zero_phonon_line_eV": 1.0, "relaxation_energy_eV": 0.13, "mean_phonon_energy_meV": 29, "huang_rhys_factor": 4.6, "classical_barrier_to_nonradiative_capture_eV": 1.41, "emission_peak_if_radiative_eV": 0.87, "emission_width_at_300_K_eV": 0.21}}, "structure": {"cell": {"a": 5.606, "c": 10.926}, "sites": [["Zn", "4a", 0, 0, 0], ["Si", "4b", 0, 0, 0.5], ["As", "8d", 0.2628, 0.25, 0.125]], "relaxed_in": "r²SCAN", "starting_structure": "a calculated one from the Materials Project"}, "ground_state": {"method": "r²SCAN", "program": "our DFT code", "energy_above_hull_meV_per_atom": 0, "magnetic_order": "none"}, "notes_on_the_results": {"notes": ["Aligned by the mean electrostatic potential, HSE06's valence-band top lies 0.22 eV below r²SCAN's, and its conduction-band bottom 0.12 eV above r²SCAN's, whose gap is 1.43 eV with the supercell's settings. Unless it is said below, a deep level stays put while those edges move, so its depth changes by that edge's shift.", "At a charge of +1, it has 4 As at 2.46 Å, where Si had 4 As at 2.37 Å. At a charge of 0, with one unpaired electron and 76% of the atoms' spin on five As, it has 4 As at 2.51 Å, where Si had 4 As at 2.37 Å. At a charge of −1, it has 4 As at 2.54 to 2.59 Å, where Si had 4 As at 2.37 Å.", "At a charge of 0 the defect can capture a hole from the valence-band top, which frees 1.00 eV. The atoms then move, by 1.7 amu^½ Å in mass-weighted distance, and give 0.13 eV to phonons, so the emission peaks at 0.87 eV. Of that relaxation, 0.02 eV is the correction for the cell's size, mostly for the ions' polarisation beyond it. The motion and its forces are only those within the cell. By the forces that set off that motion, the phonons' mean energy is 29 meV, and so the Huang–Rhys factor is 4.6. That makes the band 0.15 eV wide at half its height in the cold, and 0.21 eV at 300 K. The two states' parabolas cross 1.4 eV up, which is the classical barrier to capture without light. Any error in HSE06's gap passes into these energies. Stiff modes rule the phonons' mean energy, so the Huang–Rhys factor is a lower bound. In our tests in GaN, this method's emission peaks were 0.15 to 0.9 eV too low.", "These further numbers aren't settled. At a charge of 0 the search for a trapped electron found one that is bound by 0.75 eV, but only 17% of it lies on its leading atom. The distortion that traps the electron costs 0.33 eV, so that its light would peak at 0.69 eV."]}, "run_times": {"this_property": ["Our DFT code, r²SCAN single point (8 atoms, 75 k-points): 4 s on 4 vCPUs (AMD EPYC).", "Our DFT code, HSE06 single point with band energies (8 atoms, 5×5×5 k-mesh, bands at 3 k-points): 44 s on 16 vCPUs (AMD EPYC).", "Our DFT code, r²SCAN single point with band energies (8 atoms, 5×5×5 k-mesh, bands at 4 k-points): 4 s on 4 vCPUs (AMD EPYC).", "Our DFT code, r²SCAN DFPT Γ-point phonons, permittivity and Born charges with their ground state (8 atoms, 147 k-points, 9×9×9 k-mesh for the density and further k-points of its own for the field's response): 49 s on 16 vCPUs (AMD EPYC).", "pydefect, finite-size charge corrections, 15 runs: 1 to 2 s each on 4 vCPUs (AMD EPYC), summing to 28 s.", "Its runs, timed or not, include those on the perfect crystal, and any on an element, but not those behind its hull of competing phases."]}}